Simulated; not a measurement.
{"formula": "BiGeTe3", "space_group": "C2/m", "property": "Seebeck coefficient against doping and temperature", "of": {"carriers": "electrons"}, "method": {"name": "Boltzmann equation at a constant relaxation time, on HSE06's bands with spin–orbit coupling, as our own script fitted them to its levels and r²SCAN's", "program": "The DFT code and BoltzTraP2 26.3.1", "known_error": "In our tests on five undoped semimetals at 300 K, it had the wrong sign in two, and missed the measured coefficients by 8 to 79 μV/K, while it gave another, Fe₂VAl, a false gap of about 1 eV. In later tests with the DFT code on ScAs and WSi₂, whose bands overlap by over 1 eV, it had the right signs, and missed their small coefficients by up to 7 μV/K. Our only test on a doped crystal whose bands overlap by over 0.1 eV in r²SCAN was Cu₃SbSe₄, which is really a semiconductor, and there it missed measured coefficients by up to 370 μV/K."}, "notes": ["BoltzTraP2 interpolated the bands from 722 k-points that symmetry leaves distinct, and misses further points near the edges by about 9 meV.", "Each mass is that of one parabolic band with as many electrons and the same conductivity or Seebeck coefficient. Those are of the electrons alone, and count the undoped crystal's own among them.", "While one sign of carrier conducts, the coefficient depends on how the relaxation time changes with energy, and not on its length. The second set of values has scattering in proportion to the density of states, which in doped crystals missed measurements by more, nearly always falling short, and sometimes had the wrong sign. Among undoped semimetals it had the measured sign in CoSi, NbP, NbAs, TaAs and ScAs, but on r²SCAN's bands not in Fe₂VAl.", "Doping only moves the Fermi level in the static crystal's bands, which is crude at 10²¹ per cm³. Phonon drag and polarons are left out, and whether the crystal can be so doped or so heated isn't calculated."], "caution": "Some of these results are doubtful; see the notes after them.", "values": {"net_doping_per_cm3": [1e+18, 1e+19, 1e+20, 1e+21], "seebeck_coefficient_microvolt_per_K": {"300 K": [-8, -44, -114, -17], "600 K": [-33, -41, -96, -35], "900 K": [-41, -44, -71, -53]}, "seebeck_coefficient_with_scattering_by_density_of_states_microvolt_per_K": {"300 K": [-38, -34, -37, -22], "600 K": [-56, -57, -66, -33], "900 K": [-75, -75, -78, -42]}, "seebeck_coefficient_by_axis_microvolt_per_K": {"best conducting": {"300 K": [-86, -112, -121, -20], "600 K": [-112, -117, -133, -38], "900 K": [-116, -117, -123, -56]}, "second": {"300 K": [185, 167, -93, 33], "600 K": [191, 189, -10, 30], "900 K": [185, 185, 48, 11]}, "third": {"300 K": [78, 50, -40, -21], "600 K": [77, 70, 142, -44], "900 K": [82, 80, 174, -61]}}, "conductivity_over_relaxation_time_1e18_per_ohm_m_s": {"300 K": [6.2, 6.4, 17, 93], "600 K": [17, 17, 22, 92], "900 K": [28, 28, 31, 90]}, "conductivity_over_relaxation_time_by_axis_1e18_per_ohm_m_s": {"best conducting": {"300 K": [12, 13, 44, 260], "600 K": [34, 36, 53, 250], "900 K": [60, 61, 73, 250]}, "second": {"300 K": [3.4, 3.0, 4.7, 15], "600 K": [8.6, 8.2, 7.1, 14], "900 K": [13, 13, 11, 14]}, "third": {"300 K": [3.1, 2.9, 2.6, 8.0], "600 K": [7.4, 7.3, 5.5, 8.2], "900 K": [12, 12, 10, 8.9]}}, "undoped_seebeck_coefficient_microvolt_per_K": {"300 K": -4, "600 K": -32, "900 K": -41}, "undoped_seebeck_coefficient_with_scattering_by_density_of_states_microvolt_per_K": {"300 K": -38, "600 K": -56, "900 K": -75}, "undoped_seebeck_coefficient_by_axis_microvolt_per_K": {"best conducting": {"300 K": -82, "600 K": -112, "900 K": -115}, "second": {"300 K": 186, "600 K": 191, "900 K": 185}, "third": {"300 K": 81, "600 K": 78, "900 K": 83}}, "undoped_conductivity_over_relaxation_time_1e18_per_ohm_m_s": {"300 K": 6.2, "600 K": 17, "900 K": 28}, "undoped_conductivity_over_relaxation_time_by_axis_1e18_per_ohm_m_s": {"best conducting": {"300 K": 12, "600 K": 34, "900 K": 60}, "second": {"300 K": 3.5, "600 K": 8.6, "900 K": 13}, "third": {"300 K": 3.1, "600 K": 7.4, "900 K": 12}}, "undoped_carriers_of_each_sign_per_cm3": {"300 K": 1.9e+19, "600 K": 6.8e+19, "900 K": 1.4e+20}, "fermi_level_above_the_conduction_band_bottom_eV": {"300 K": [0.06, 0.07, 0.13, 0.4], "600 K": [0.07, 0.08, 0.12, 0.4], "900 K": [0.09, 0.09, 0.12, 0.4]}, "conductivity_mass_in_electron_masses": {"300 K": [0.15, 0.15, 0.17, 0.3], "600 K": [0.18, 0.19, 0.19, 0.31], "900 K": [0.22, 0.22, 0.22, 0.31]}, "seebeck_mass_in_electron_masses": {"300 K": [0.65, 0.7, 0.98, 0.57], "600 K": [0.85, 0.85, 0.86, 0.58], "900 K": [0.79, 0.79, 0.78, 0.61]}, "highest_power_factor_over_relaxation_time_1e10_W_per_m_K2_s": {"300 K": 22, "600 K": 33, "900 K": 38}, "doping_at_that_power_factor_per_cm3": {"300 K": 1e+20, "600 K": 3e+20, "900 K": 4e+20}, "seebeck_coefficient_at_that_power_factor_microvolt_per_K": {"300 K": -108, "600 K": -96, "900 K": -85}, "with_a_coefficient_of_at_least_100_microvolt_per_K": {"highest_power_factor_over_relaxation_time_1e10_W_per_m_K2_s": {"600 K": 32}, "doping_at_that_power_factor_per_cm3": {"600 K": 2e+20}, "seebeck_coefficient_at_that_power_factor_microvolt_per_K": {"600 K": -100}}, "overlap_of_these_bands_eV": 0.08}, "structure": {"cell": {"a": 24.239, "b": 4.328, "c": 6.132, "beta": 93.43}, "sites": [["Bi", "4i", 0.1145, 0, 0.1841], ["Ge", "4i", 0.3049, 0, 0.2999], ["Te", "4i", 0.1154, 0, 0.6958], ["Te", "4i", 0.2918, 0, 0.7552], ["Te", "4i", 0.4795, 0, 0.7852]], "relaxed_in": "r²SCAN+rVV10", "starting_structure": "a calculated one from the Alexandria database"}, "ground_state": {"method": "r²SCAN+rVV10", "program": "dft", "energy_above_hull_meV_per_atom": 86, "magnetic_order": "none"}, "notes_on_the_results": {"notes": ["The bands are r²SCAN's, corrected by a fit to HSE06's own levels at 48 k-points. Near the edges the fit misses a point that is left out of it by about 12 meV, on average.", "The bands have an overlap of 0.08 eV, against an overlap of 0.11 eV in r²SCAN with spin–orbit coupling. A narrow gap or an overlap can change much with the method, and these results with it. HSE06 was made self-consistent on a thin k-mesh, which can widen a narrow gap by about 0.05 eV.", "Within 0.3 eV of their bottom, the conduction bands have minima at a point near k = (0.57, 0, 0.43) (2 valleys) and at the zone-boundary point k = (0.5, 0.5, −0.5) (one valley, 0.11 eV higher). Here k is in the reciprocal axes of the conventional cell. Valleys with a barrier of under 15 meV between them count as one.", "If the real crystal has a gap, even HSE06 may leave it too narrow or closed, since the structure was relaxed without one, which can move the bonds that set it.", "The undoped crystal's own electrons and holes change the coefficient by 10 μV/K or more up to 10¹⁹ per cm³ at 300 K, up to 10²⁰ at 600 K and up to 10²⁰ at 900 K, and the second set's often at heavier doping and lower temperature too. Those values hang on the overlap, and on giving electrons and holes the same relaxation time.", "The undoped values hang on the overlap, and the coefficient above all on the assumption that electrons and holes have the same relaxation time.", "The values without an axis are for grains of all orientations side by side. In so low a symmetry the axes are the conductivity's principal ones, which are found anew at each doping and temperature. It can conduct under 5% as well along the third as it does at best, so the coefficient there is of little use, and a few carriers of the other sign can set it.", "The highest power factor is sought among the dopings of 10¹⁷ to 10²¹ per cm³ that give the coefficient the carriers' own sign, and leave the Fermi level within 0.5 eV of the overlap. At 600 and 900 K its coefficient is under 100 μV/K in size, so the carriers' own conduction of heat would leave a poor thermoelectric.", "The remaining notes are on the crystal's structure and ground state.", "The crystal lies 86 meV per atom above another structure of this formula, one built by analogy with a form of SnGeTe₃, in space group P-31m.", "The ground state's bands, in r²SCAN+rVV10, touch or overlap only slightly, and that functional can close a real gap.", "Spin–orbit coupling takes the ground state's density of states at the Fermi level from 0.05 to 0.08 per eV per atom."]}, "run_times": {"this_property": ["r²SCAN single point, 2 runs (10 atoms): 8 s (36 k-points) and 19 s (120 k-points) on 4 vCPUs (AMD EPYC).", "r²SCAN single point with band energies, 3 runs (10 atoms, 64 k-points): from 8 s (bands at 57 k-points) to 13 s (bands at 148 k-points) on 16 vCPUs (AMD EPYC), summing to 32 s.", "r²SCAN+SOC single point with band energies, 14 runs (10 atoms, 60 k-points): from 14 s (bands at 6 k-points) to 52 s (bands at 87 k-points) on 16 vCPUs (AMD EPYC), summing to 8.8 min.", "Gaussian-process model of a hybrid's correction to the bands, 4 runs: 2 to 3 s each on 4 vCPUs (AMD EPYC), summing to 11 s.", "HSE06+SOC single point with band energies, 4 runs (10 atoms, 15 k-points, light settings): from 65 s (bands at 12 k-points) to 92 s (bands at 9 k-points) on 32 vCPUs (AMD EPYC), summing to 4.9 min.", "BoltzTraP2, band interpolation and Boltzmann transport (10 atoms, 9 bands, 722 irreducible k-points): 23 s on 4 vCPUs (AMD EPYC).", "BoltzTraP2, band interpolation and search for valleys (10 atoms, 9 bands, 722 irreducible k-points): 19 s on 4 vCPUs (AMD EPYC).", "Together these used 5.2 vCPU-hours."]}}